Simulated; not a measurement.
{"formula": "MnGa2Se3S", "space_group": "P1", "property": "altermagnetism and spin splitting", "method": {"name": "r²SCAN", "program": "dft", "known_error": "Its classing of a given order agreed with a second analysis for all 137 antiferromagnets in our tests, so it is as sure as the calculated order and structure."}, "notes": ["In the calculated order, spins are parallel out to 5.62 Å, and opposed in all of the Mn–Mn pairs at 5.67 Å and in half at 6.65 Å. The real crystal's pattern can be another.", "The remaining notes are on the crystal's structure and ground state.", "r²SCAN can choose the wrong magnetic order, or give one to a crystal that really has none."], "caution": "The crystal's structure or ground state is in some doubt; see the notes after the results.", "structure": {"cell": {"a": 5.617, "b": 5.674, "c": 6.647, "alpha": 115.18, "beta": 114.21, "gamma": 90.54}, "sites": [["Mn", "1a", 0, 0, 0], ["Ga", "1a", 0.2412, 0.7315, 0.4869], ["Ga", "1a", 0.4842, 0.4854, 0.9931], ["Se", "1a", 0.104, 0.5861, 0.7231], ["Se", "1a", 0.6048, 0.1196, 0.7238], ["Se", "1a", 0.8573, 0.8676, 0.2614], ["S", "1a", 0.372, 0.3828, 0.2475]], "relaxed_in": "r²SCAN", "starting_structure": "a calculated one from the Open Quantum Materials Database"}, "values": {"is_altermagnet": false, "largest_spin_moment_within_a_sphere_μB": 4.22}, "ground_state": {"method": "r²SCAN", "program": "dft", "energy_above_hull_meV_per_atom": 4, "magnetic_order": "antiferromagnetic"}, "notes_on_the_results": {"notes": ["It isn't an altermagnet, since a translation takes one spin's atoms to the other's, which makes the two spins' bands the same at every k-point. None of the orders that were searched is one.", "The remaining notes are on the crystal's structure and ground state.", "Without a U, the gap in r²SCAN of a compound with moments on an open d shell can be several times too narrow."]}}